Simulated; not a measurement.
{"material": "amorphous Pr₀.₉Sc₀.₁O₁.₅ on monolayer MoS₂", "family": "amorphous insulators on monolayer channels", "design": {"channel": "MoS2", "host": "Pr", "guest": "Sc", "share": 0.1, "nitrogen": 0}, "what": "one periodic stack of amorphous Pr₀.₉Sc₀.₁O₁.₅ and monolayer MoS₂, with two interfaces", "formula": "Mo12Pr36Sc4H8O64S24", "method": "A stack is periodic, with one perfect trigonal prismatic sheet of 12 formula units between the two faces of a film of the insulator. The film was melted and quenched alone by the learned potential PET-MAD, with every mass set to 25 u, and four hydrogens on each face, which extra anions balance (two H₂O in an oxide). Restraints kept it within 21 Å, the anions apart, and each hydrogen on an anion near its face. That potential, with D3's dispersion, laid the sheet on the film and set the stack's height. Then r²SCAN+rVV10 relaxed its atoms for up to about eight steps at Γ, and r²SCAN at one other k-point lined up the sheet and the film's middle by the potentials at their atoms. The insulator's edges are medians over 6 cells of the glass alone, which PET-MAD quenched and r²SCAN relaxed. They are from PBE0 with 1/ε∞ of exact exchange, in one snapshot of PET-MAD's zero-point and 300 K vibrations. The sheet is cut from the 2H crystal, as r²SCAN+rVV10 relaxes that. Its edges are the free sheet's in HSE06, each moved as spin–orbit coupling moves r²SCAN's. The code is our DFT code, but for the crystal, the spin–orbit shifts and the glass's ε∞, which are VASP's.", "check_against_measurements": {"summary": "This method failed its check, against 20 barriers for holes by photoemission on MoS₂ and WS₂ of one or more layers. A change of insulator was 1.31 eV off (root mean square), where 0.5 was allowed and predicting no change gives 1.28. The values were 1.0 eV off, and the worst, one each of TiO₂ and ZnO, 2.5 eV. Three changes of channel on silica were 0.95 eV off, against 0.57. Six conduction edges by internal photoemission were from 0.4 eV too low to 1.4 eV too high. These figures are from before hydrogen was tethered to the anions in the melt. The channel's gap, which the barrier for electrons subtracts, is unchecked, as are the density, the permittivity and the bonds.", "properties": {}}, "known_limit": "Where our DFT code holds a lanthanide's 4f shell in the core, it uses pslibrary's PAW files with an added f projector. That projector was set by agreement with VASP, so a repeat in VASP isn't wholly independent.", "caveats": ["The barriers rest on the dipoles of the film's faces, which the potential and the assumed amount of hydrogen set, and the standard errors leave that out. The potential feels no long-range field, and nothing keeps a film unpolarised. So a stack's barriers are for the film's middle, between faces whose own can differ by 2 eV. An insulator that is grown on a sheet may meet it quite differently, and its screening of the sheet's gap isn't included.", "A stack has a gap if r²SCAN gives it over 0.3 eV at its one k-point. The others are averaged in, and the mean is unsound if they are the majority.", "The learned potential treated Pr as La. DFT has Pr with its 4f shell in the core, so the edges leave out any 4f levels.", "By our own rule, a cell is partly crystallised if its cations' strongest Bragg peak is over half a perfect crystal's. Glassy ones have 0.15 to 0.4 of it, and some lie between.", "The hybrid's gaps of these glasses can miss those of real films by about 2 eV either way. Silica's is 9.9 eV against a measured 8.9 (Afanas'ev and Stesmans, 2000).", "The quick quench leaves defects in some films, such as molecules of water, or silicon with under four anions."], "this_stack": {"electron_barrier_ev": 3.479, "hole_barrier_ev": -0.607, "r2scan_gap_at_one_k_point_ev": 0.535}, "mean_of_all_stacks": {"electron_barrier_ev": 3.476, "hole_barrier_ev": -0.607, "percent_with_a_gap": 75.0}, "partly_crystallised": false, "strongest_bragg_peak_of_the_cations": 0.368, "closest_pair_across_without_hydrogen": {"atoms": "S–O", "angstrom": 2.78}, "hydrogens_on_no_anion": 0, "oxygens_with_two_or_more_hydrogens": 0, "quench_ps": 15.0, "structure_from_learned_potential": {"lattice_angstrom": [[11.0, 0.0, 0.0], [-5.5, 9.526, 0.0], [0.0, 0.0, 25.605]], "sites_fractional": [["Mo", 0.1701, 0.65, 0.0507], ["S", 0.8355, 0.3175, 0.9896], ["S", 0.8345, 0.3172, 0.111], ["Mo", 0.3374, 0.9855, 0.0504], ["S", 0.0027, 0.6514, 0.9914], ["S", 0.0021, 0.6488, 0.111], ["Mo", 0.1714, 0.1531, 0.0505], ["S", 0.837, 0.8178, 0.9914], ["S", 0.8351, 0.8166, 0.1124], ["Mo", 0.3358, 0.484, 0.0492], ["S", 0.0006, 0.1467, 0.9924], ["S", 0.0037, 0.1522, 0.1119], ["Mo", 0.5026, 0.8182, 0.0502], ["S", 0.1682, 0.4843, 0.989], ["S", 0.1722, 0.4849, 0.1106], ["Mo", 0.5022, 0.3181, 0.0502], ["S", 0.1699, 0.9845, 0.9899], ["S", 0.1718, 0.9883, 0.1104], ["Mo", 0.6686, 0.6506, 0.0507], ["S", 0.3358, 0.3175, 0.9887], ["S", 0.3368, 0.3203, 0.1104], ["Mo", 0.8342, 0.9831, 0.0522], ["S", 0.5032, 0.652, 0.989], ["S", 0.5008, 0.6506, 0.1105], ["Mo", 0.6687, 0.1511, 0.0506], ["S", 0.3346, 0.8169, 0.9897], ["S", 0.336, 0.8179, 0.1112], ["Mo", 0.8338, 0.4826, 0.0506], ["S", 0.5032, 0.1519, 0.9897], ["S", 0.5028, 0.1523, 0.1113], ["Mo", 0.0032, 0.8187, 0.0515], ["S", 0.6693, 0.4849, 0.9897], ["S", 0.6683, 0.4845, 0.1115], ["Mo", 0.0027, 0.318, 0.0507], ["S", 0.6707, 0.9856, 0.9902], ["S", 0.6673, 0.9844, 0.1118], ["Pr", 0.0843, 0.8445, 0.5222], ["Pr", 0.4181, 0.0918, 0.4101], ["Pr", 0.7281, 0.7813, 0.582], ["O", 0.2928, 0.5238, 0.562], ["O", 0.2624, 0.4633, 0.8341], ["Pr", 0.4485, 0.4446, 0.3745], ["O", 0.6144, 0.1154, 0.3518], ["Pr", 0.8421, 0.7374, 0.8225], ["O", 0.7581, 0.1188, 0.7116], ["O", 0.9135, 0.2043, 0.5638], ["O", 0.1439, 0.8252, 0.7224], ["Pr", 0.3904, 0.9087, 0.6203], ["O", 0.3253, 0.1704, 0.2328], ["O", 0.4267, 0.9219, 0.715], ["O", 0.4502, 0.5729, 0.4568], ["O", 0.6335, 0.8483, 0.5111], ["Pr", 0.0529, 0.464, 0.5911], ["Pr", 0.9358, 0.7914, 0.689], ["O", 0.6057, 0.6068, 0.8103], ["O", 0.144, 0.9363, 0.4344], ["Pr", 0.7486, 0.3749, 0.3648], ["O", 0.7426, 0.3756, 0.2735], ["O", 0.2425, 0.7809, 0.5533], ["Pr", 0.0618, 0.4705, 0.844], ["Sc", 0.2473, 0.7212, 0.7368], ["O", 0.5231, 0.7894, 0.62], ["Pr", 0.5223, 0.1605, 0.2727], ["O", 0.9514, 0.7687, 0.3052], ["Pr", 0.7685, 0.0389, 0.3416], ["Pr", 0.842, 0.0599, 0.8364], ["O", 0.9767, 0.8608, 0.5992], ["O", 0.0265, 0.2726, 0.6651], ["O", 0.1001, 0.6027, 0.306], ["Pr", 0.4639, 0.6977, 0.8376], ["O", 0.3081, 0.5097, 0.3247], ["O", 0.0366, 0.2019, 0.7812], ["O", 0.1362, 0.3238, 0.4737], ["O", 0.3307, 0.2941, 0.7636], ["Pr", 0.6941, 0.7594, 0.4366], ["O", 0.0745, 0.5083, 0.756], ["O", 0.0201, 0.4328, 0.2166], ["O", 0.6825, 0.6752, 0.6666], ["O", 0.2264, 0.6167, 0.6597], ["O", 0.8461, 0.8997, 0.7537], ["Pr", 0.7626, 0.4925, 0.4895], ["Pr", 0.3868, 0.7428, 0.4937], ["Pr", 0.2195, 0.2191, 0.841], ["O", 0.719, 0.8311, 0.8795], ["O", 0.0895, 0.8295, 0.2131], ["O", 0.5897, 0.7998, 0.3628], ["Pr", 0.2989, 0.084, 0.7203], ["O", 0.3801, 0.4201, 0.6609], ["O", 0.336, 0.2554, 0.4317], ["O", 0.258, 0.7306, 0.8183], ["O", 0.341, 0.0731, 0.8142], ["Pr", 0.9403, 0.5939, 0.2448], ["O", 0.9797, 0.5137, 0.5166], ["O", 0.9832, 0.6459, 0.8685], ["Pr", 0.5737, 0.2951, 0.6202], ["O", 0.6139, 0.1063, 0.591], ["Pr", 0.5584, 0.0878, 0.7903], ["Sc", 0.7962, 0.1593, 0.6296], ["Pr", 0.0839, 0.3712, 0.2956], ["O", 0.0507, 0.9677, 0.8502], ["O", 0.5786, 0.4367, 0.5516], ["O", 0.0058, 0.1201, 0.3053], ["O", 0.0886, 0.0521, 0.6892], ["Pr", 0.0729, 0.468, 0.4367], ["O", 0.4975, 0.2794, 0.3425], ["O", 0.8377, 0.7371, 0.5031], ["Sc", 0.3819, 0.5885, 0.6319], ["O", 0.477, 0.9728, 0.4719], ["O", 0.1482, 0.0901, 0.5241], ["O", 0.2899, 0.9622, 0.328], ["Pr", 0.7098, 0.097, 0.4968], ["O", 0.0253, 0.2523, 0.8852], ["Pr", 0.8369, 0.3785, 0.7307], ["O", 0.3552, 0.1018, 0.63], ["Sc", 0.9402, 0.0958, 0.7155], ["O", 0.8243, 0.3674, 0.6372], ["O", 0.4128, 0.6481, 0.74], ["O", 0.5571, 0.9472, 0.2653], ["O", 0.929, 0.5562, 0.4155], ["Pr", 0.0715, 0.118, 0.6033], ["Pr", 0.2131, 0.4049, 0.729], ["Pr", 0.1166, 0.9947, 0.277], ["O", 0.9365, 0.3104, 0.3678], ["Pr", 0.5617, 0.4902, 0.7328], ["O", 0.6185, 0.9185, 0.7973], ["O", 0.6727, 0.2666, 0.4535], ["Pr", 0.0816, 0.1142, 0.4402], ["O", 0.8311, 0.017, 0.4277], ["O", 0.8286, 0.9856, 0.6401], ["O", 0.4709, 0.9523, 0.8773], ["Pr", 0.2211, 0.8861, 0.8665], ["Pr", 0.3758, 0.7459, 0.3294], ["Pr", 0.0806, 0.7573, 0.3724], ["O", 0.67, 0.5379, 0.4089], ["O", 0.7967, 0.254, 0.8148], ["O", 0.5782, 0.278, 0.7173], ["Pr", 0.3576, 0.382, 0.5121], ["O", 0.8168, 0.5857, 0.7477], ["Pr", 0.6216, 0.8508, 0.7098], ["O", 0.2577, 0.6997, 0.4118], ["H", 0.3328, 0.2174, 0.2002], ["H", 0.9719, 0.3691, 0.1883], ["H", 0.1436, 0.859, 0.1814], ["H", 0.5654, 0.9145, 0.2313], ["H", 0.74, 0.8266, 0.9158], ["H", 0.9504, 0.6275, 0.9043], ["H", 0.0244, 0.2509, 0.9228], ["H", 0.5205, 0.9941, 0.9092]]}, "structure_after_r2scan": {"lattice_angstrom": [[11.0, 0.0, 0.0], [-5.5, 9.526, 0.0], [0.0, 0.0, 25.605]], "sites_fractional": [["Mo", 0.1468, 0.6068, 0.0544], ["S", 0.8134, 0.2742, 0.9918], ["S", 0.8132, 0.2729, 0.1139], ["Mo", 0.3133, 0.9403, 0.0522], ["S", 0.9804, 0.6064, 0.9933], ["S", 0.9785, 0.607, 0.1147], ["Mo", 0.147, 0.1073, 0.051], ["S", 0.8143, 0.7735, 0.9924], ["S", 0.8133, 0.7732, 0.1143], ["Mo", 0.3139, 0.4416, 0.0514], ["S", 0.9772, 0.1047, 0.992], ["S", 0.9817, 0.1072, 0.1137], ["Mo", 0.4792, 0.7736, 0.0529], ["S", 0.1465, 0.4431, 0.9919], ["S", 0.1489, 0.4394, 0.1138], ["Mo", 0.4804, 0.2739, 0.0518], ["S", 0.1469, 0.939, 0.9904], ["S", 0.1481, 0.9443, 0.1123], ["Mo", 0.6467, 0.6069, 0.0527], ["S", 0.3139, 0.2746, 0.9899], ["S", 0.3131, 0.2744, 0.1119], ["Mo", 0.8126, 0.9398, 0.0533], ["S", 0.4814, 0.6092, 0.9909], ["S", 0.4792, 0.6062, 0.1134], ["Mo", 0.6467, 0.1071, 0.0527], ["S", 0.3111, 0.7712, 0.9923], ["S", 0.3139, 0.7753, 0.1146], ["Mo", 0.8124, 0.4396, 0.0533], ["S", 0.4804, 0.1066, 0.9913], ["S", 0.4799, 0.1077, 0.1134], ["Mo", 0.9811, 0.7749, 0.0532], ["S", 0.6479, 0.4412, 0.9914], ["S", 0.6449, 0.4394, 0.1138], ["Mo", 0.9804, 0.2741, 0.0529], ["S", 0.6458, 0.9401, 0.9921], ["S", 0.6458, 0.9403, 0.1141], ["Pr", 0.0958, 0.8632, 0.524], ["Pr", 0.4206, 0.101, 0.415], ["Pr", 0.7348, 0.7865, 0.5812], ["O", 0.3067, 0.5463, 0.5608], ["O", 0.2716, 0.4789, 0.8369], ["Pr", 0.4599, 0.4542, 0.377], ["O", 0.6143, 0.1103, 0.3576], ["Pr", 0.8411, 0.7495, 0.8215], ["O", 0.762, 0.1453, 0.7083], ["O", 0.9209, 0.2154, 0.5609], ["O", 0.1516, 0.8575, 0.7416], ["Pr", 0.4124, 0.9423, 0.6127], ["O", 0.3349, 0.1415, 0.2259], ["O", 0.4289, 0.9438, 0.7073], ["O", 0.4565, 0.5881, 0.4554], ["O", 0.6368, 0.858, 0.5117], ["Pr", 0.0713, 0.4905, 0.586], ["Pr", 0.9439, 0.825, 0.6921], ["O", 0.6082, 0.6253, 0.8099], ["O", 0.1569, 0.9506, 0.4355], ["Pr", 0.7507, 0.373, 0.3677], ["O", 0.7529, 0.3708, 0.2746], ["O", 0.2383, 0.7818, 0.5584], ["Pr", 0.0633, 0.4798, 0.8361], ["Sc", 0.2556, 0.7384, 0.7316], ["O", 0.5352, 0.814, 0.6183], ["Pr", 0.5254, 0.1556, 0.2789], ["O", 0.9625, 0.7751, 0.3057], ["Pr", 0.7801, 0.0451, 0.3446], ["Pr", 0.8509, 0.0739, 0.8309], ["O", 0.9804, 0.8742, 0.6018], ["O", 0.0334, 0.2946, 0.6609], ["O", 0.1165, 0.6098, 0.3094], ["Pr", 0.464, 0.719, 0.834], ["O", 0.3172, 0.5145, 0.3265], ["O", 0.0459, 0.2345, 0.7781], ["O", 0.1471, 0.3427, 0.4752], ["O", 0.34, 0.3183, 0.7582], ["Pr", 0.6999, 0.7697, 0.4389], ["O", 0.0818, 0.5264, 0.7491], ["O", 0.015, 0.4202, 0.2166], ["O", 0.6928, 0.7027, 0.6688], ["O", 0.2302, 0.6288, 0.6579], ["O", 0.8494, 0.9267, 0.7544], ["Pr", 0.7795, 0.5116, 0.4879], ["Pr", 0.3906, 0.7533, 0.4962], ["Pr", 0.2256, 0.2422, 0.8348], ["O", 0.7275, 0.8544, 0.8799], ["O", 0.1007, 0.8203, 0.2104], ["O", 0.6075, 0.8065, 0.3614], ["Pr", 0.3114, 0.1115, 0.7155], ["O", 0.3943, 0.445, 0.6577], ["O", 0.3462, 0.2687, 0.4345], ["O", 0.2585, 0.7268, 0.8103], ["O", 0.3715, 0.1132, 0.8108], ["Pr", 0.9536, 0.5949, 0.2528], ["O", 0.9991, 0.5369, 0.5101], ["O", 0.9862, 0.6588, 0.8657], ["Pr", 0.5865, 0.3216, 0.6168], ["O", 0.6297, 0.1367, 0.5869], ["Pr", 0.5829, 0.1287, 0.7779], ["Sc", 0.8096, 0.1871, 0.6261], ["Pr", 0.094, 0.3731, 0.2971], ["O", 0.0475, 0.9908, 0.8445], ["O", 0.6011, 0.4809, 0.5528], ["O", 0.0209, 0.1259, 0.3044], ["O", 0.0967, 0.0784, 0.6899], ["Pr", 0.086, 0.4828, 0.432], ["O", 0.5055, 0.2855, 0.3448], ["O", 0.8543, 0.7553, 0.5028], ["Sc", 0.3939, 0.6145, 0.631], ["O", 0.4706, 0.9884, 0.484], ["O", 0.1582, 0.1044, 0.5252], ["O", 0.2952, 0.9718, 0.328], ["Pr", 0.7137, 0.1069, 0.4972], ["O", 0.02, 0.2623, 0.8852], ["Pr", 0.8524, 0.4138, 0.7238], ["O", 0.3648, 0.1265, 0.6261], ["Sc", 0.9464, 0.1231, 0.7127], ["O", 0.8387, 0.3955, 0.6318], ["O", 0.4194, 0.6698, 0.7354], ["O", 0.5539, 0.946, 0.2664], ["O", 0.9328, 0.5625, 0.4111], ["Pr", 0.0696, 0.1301, 0.6019], ["Pr", 0.2208, 0.4251, 0.7228], ["Pr", 0.1262, 0.9946, 0.2765], ["O", 0.9444, 0.3124, 0.3671], ["Pr", 0.5695, 0.5141, 0.7307], ["O", 0.619, 0.9483, 0.7975], ["O", 0.6768, 0.2776, 0.4552], ["Pr", 0.091, 0.1291, 0.443], ["O", 0.8411, 0.0265, 0.4292], ["O", 0.8357, 0.0055, 0.6412], ["O", 0.4074, 0.895, 0.8884], ["Pr", 0.2131, 0.8963, 0.8397], ["Pr", 0.3891, 0.7532, 0.3323], ["Pr", 0.0921, 0.7703, 0.3755], ["O", 0.6814, 0.5505, 0.4109], ["O", 0.8106, 0.2873, 0.8084], ["O", 0.5899, 0.3069, 0.7119], ["Pr", 0.3699, 0.4025, 0.512], ["O", 0.8274, 0.6124, 0.7463], ["Pr", 0.6297, 0.8772, 0.7068], ["O", 0.2709, 0.7184, 0.413], ["H", 0.3449, 0.2102, 0.2004], ["H", 0.9225, 0.344, 0.2078], ["H", 0.1942, 0.854, 0.197], ["H", 0.5626, 0.9135, 0.2325], ["H", 0.7613, 0.8561, 0.9147], ["H", 0.9638, 0.6453, 0.9024], ["H", 0.0219, 0.2621, 0.9226], ["H", 0.482, 0.9733, 0.9066]]}, "definitions": "The barrier for holes is the channel's valence edge less the insulator's, and that for electrons is the insulator's conduction edge less the channel's. By our own rule, the glass's valence edge passes over one filled level for every 20 anions, which in oxides usually puts it 0.2 to 0.7 eV under the highest, and with nitrogen can put it further. Its conduction edge passes over up to as many empty levels that are spread over fewer than ten atoms.", "run_times": ["r²SCAN and HSE06 on the channel in our DFT code, 2 runs (3 to 12 atoms): 8 to 30 s each on 16 vCPUs (AMD EPYC, Intel Xeon).", "melt, quench and vibrations of the glass with PET-MAD, 6 runs (95 atoms): 1,530 to 3,794 s each on 4 vCPUs (AMD EPYC).", "r²SCAN relaxation of the glass in our DFT code, 6 runs (95 atoms): 206 to 412 s each on 16 vCPUs (AMD EPYC).", "levels of the glass in our DFT code, once with HSE06 and twice with dielectric-dependent PBE0, 6 runs (95 atoms): 290 to 715 s each on 16 vCPUs (AMD EPYC, Intel Xeon).", "melt and quench of the film with PET-MAD, 16 runs (112 atoms): 1,298 to 3,862 s each on 4 vCPUs (AMD EPYC, Intel Xeon).", "relaxation of the sheet on the film with PET-MAD and D3, 16 runs (148 atoms): 189 to 588 s each on 4 vCPUs (AMD EPYC, Intel Xeon).", "r²SCAN+rVV10 relaxation of the stack in our DFT code, 16 runs (148 atoms): 79 to 340 s each on 16 vCPUs (AMD EPYC, Intel Xeon)."]}